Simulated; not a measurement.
{"formula": "Ga4AsP3", "space_group": "P-43m", "property": "barrier to an ion's migration", "of": {"ion": "P", "charge": -3, "mechanism": "vacancy", "path": "the easiest"}, "method": {"name": "r²SCAN in a supercell, on paths from nudged elastic bands in the learned potential PET-MAD", "program": "The DFT code, with UPET 0.3.1 and ASE 3.30 for the paths", "known_error": "Ions with a charge of over 2, whose supercells err more, weren't tested against measurements, but plain r²SCAN missed 15 measured barriers of other vacancies by 0.12 eV on average."}, "notes": ["The remaining notes are on the crystal's structure and ground state.", "The gap in r²SCAN is typically 20 to 30% too narrow, by our tests."], "structure": {"cell": {"a": 5.505}, "sites": [["Ga", "4e", 0.2542, 0.2542, 0.2542], ["As", "1a", 0, 0, 0], ["P", "3c", 0, 0.5, 0.5]], "relaxed_in": "r²SCAN", "starting_structure": "an ordered model of a disordered alloy, made by putting other elements into a structure from the Materials Project or the Crystallography Open Database and relaxing it with the learned potential PET-OMat"}, "values": {"barrier_eV": null}, "ground_state": {"method": "r²SCAN", "program": "dft", "energy_above_hull_meV_per_atom": 6, "magnetic_order": "none"}, "notes_on_the_results": {"notes": ["No barrier is given, since with the charge of P as a simple ion, the vacancy's supercell has no gap left, so either that isn't its charge or the supercell is too small.", "The search ran in the learned potential PET-MAD, in a supercell of 64 atoms that repeats every 11.0 Å, with the crystal's lattice held. The vacancy is made by removing P³⁻, against a uniform background charge. A real vacancy may take a lower charge than that.", "Energies are counted from the vacancy's lowest form, and the potential's values, with the same correction for the cell's size, are in brackets. Those come from structures that the potential relaxed and DFT didn't. The hop calculated in r²SCAN is one of 3.89 Å along ⟨110⟩, with its saddle at 2.61 eV (2.66).", "DFT's steps broke off before they had settled the saddle at 2.61 eV, so that energy is only the last step's, and is no result. The potential's own energies, on structures that it relaxed and DFT didn't, give 2.66 eV. Taken as they stand, DFT's give a path in all three directions at 2.61 eV, which includes +0.03 eV for the cell's size, from structures that the potential relaxed and DFT didn't. That figure comes from a run that broke down, so it is no result.", "In the supercell the potential has 2.63 eV for the saddle that limits its own easiest path, and on the same structures, with no atom moved, a second potential, PET-OMat, has 2.07 eV."]}, "run_times": {"this_property": ["The learned potential PET-MAD, relaxations and nudged elastic bands for a vacancy's hops (63 atoms, at least 1 path, minima and saddles relaxed again with 255 atoms): 2.1 min on 16 vCPUs (Intel Xeon).", "The learned potential PET-MAD, finite-difference Hessian to precondition DFT's steps, 2 runs (63 atoms): 47 to 49 s each on 4 vCPUs (AMD EPYC).", "r²SCAN single point, 13 runs (63 atoms, 1 k-point, charged cell): 16 to 34 s each on 4 vCPUs (AMD EPYC), summing to 4.9 min.", "Together these used 60 vCPU-minutes."]}}